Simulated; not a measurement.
{"series": "Ions by the loss of O from VO(OMe)ₙ, in the gas", "what_changes": "the number of OMe ligands, n", "about": "These values are gathered from the members' own records, and the series may have further members that aren't given here. A pair of members is compared in the methods that have both. The methods disagree on it if two put it in opposite orders, each by more than any stated margin, and it's otherwise too close to tell if one is within that margin. Signs are counted likewise. A percentage is null where the mean size is within the margin. Agreement between methods doesn't show that they're right.", "quantities": [{"quantity": "the threshold at 0 K of dissociative attachment, with the electron on what is lost, in eV", "methods_and_checks": ["A threshold is the least energy that an electron has to bring for the parts at rest, with no barrier or resonance calculated, and a negative one means that the step gives out energy. Single points in PySCF, in a triple-zeta basis with diffuse functions (quadruple zeta for CCSD(T)), on ωB97X-D3(BJ) structures, with a shared spin–orbit shift and, unless the value is vertical, zero-point energy. A member may never have been made. Each ion has the lowest form that any start reached. Other isomers weren't searched for, and may lie lower. Thresholds of attachment aren't checked against measurements."], "members": [{"member": "e⁻ + VO → V + O⁻", "note": "The methods disagree on the spin of V: the sextet is lower in PBE0-D3(BJ) and r²SCAN-D4, by up to 0.53 eV. The relaxed V is taken as the quartet in every method. ωB97M-V is 0.52 eV from CCSD(T) for this value, so the main value is unsure. Its own record has more doubts.", "ωB97M-V": 4.58, "PBE0-D3(BJ)": 5.23, "r²SCAN-D4": 5.64, "B2GP-PLYP-D3(BJ)": 5.06, "CCSD(T)": 5.1}, {"member": "e⁻ + VO(OMe) → V(OMe) + O⁻", "note": "ωB97M-V is 0.43 eV from CCSD(T) for this value, so the main value is unsure. CCSD(T) is unsure, since its triples move it by 0.66 eV for this value.", "ωB97M-V": 4.89, "PBE0-D3(BJ)": 4.81, "r²SCAN-D4": 4.94, "B2GP-PLYP-D3(BJ)": 5.32, "CCSD(T)": 5.33}, {"member": "e⁻ + VO(OMe)2 → V(OMe)2 + O⁻", "note": "ωB97M-V is 0.62 eV from CCSD(T) for this value, so the main value is unsure. CCSD(T) is unsure, since its triples move it by 1.05 eV for this value.", "ωB97M-V": 4.26, "PBE0-D3(BJ)": 4.31, "r²SCAN-D4": 4.93, "B2GP-PLYP-D3(BJ)": 4.9, "CCSD(T)": 4.88}, {"member": "e⁻ + VO(OMe)3 → V(OMe)3 + O⁻", "ωB97M-V": 4.34, "PBE0-D3(BJ)": 4.53, "r²SCAN-D4": 5.32, "B2GP-PLYP-D3(BJ)": 5.6}], "agreement": {"margin": 0.05, "all methods": {"on_each_member's_sign": {"agree": 4, "disagree": 0}, "on_each_pair's_order": {"agree": 2, "disagree": 3, "too_close_to_tell": 1}}, "PBE0-D3(BJ) against ωB97M-V": {"on_each_member's_sign": {"agree": 4, "disagree": 0}, "on_each_pair's_order": {"agree": 5, "disagree": 1}, "mean_difference": 0.203, "mean_absolute_difference_as_percent_of_the_mean_size": 5.4, "mean_absolute_difference_in_changes_between_members_as_percent_of_their_mean_size": 109.4}, "r²SCAN-D4 against ωB97M-V": {"on_each_member's_sign": {"agree": 4, "disagree": 0}, "on_each_pair's_order": {"agree": 3, "disagree": 2, "too_close_to_tell": 1}, "mean_difference": 0.69, "mean_absolute_difference_as_percent_of_the_mean_size": 15.3, "mean_absolute_difference_in_changes_between_members_as_percent_of_their_mean_size": 156.8}, "B2GP-PLYP-D3(BJ) against ωB97M-V": {"on_each_member's_sign": {"agree": 4, "disagree": 0}, "on_each_pair's_order": {"agree": 4, "disagree": 2}, "mean_difference": 0.703, "mean_absolute_difference_as_percent_of_the_mean_size": 15.6, "mean_absolute_difference_in_changes_between_members_as_percent_of_their_mean_size": 124.4}, "CCSD(T) against ωB97M-V": {"on_each_member's_sign": {"agree": 3, "disagree": 0}, "on_each_pair's_order": {"agree": 3, "disagree": 0}, "mean_difference": 0.527, "mean_absolute_difference_as_percent_of_the_mean_size": 11.5, "mean_absolute_difference_in_changes_between_members_as_percent_of_their_mean_size": 28.6}}}, {"quantity": "the threshold at 0 K of dissociative ionisation, in eV", "methods_and_checks": ["A threshold is the least energy that an electron has to bring for the parts at rest, with no barrier or resonance calculated, and a negative one means that the step gives out energy. Single points in PySCF, in a triple-zeta basis with diffuse functions (quadruple zeta for CCSD(T)), on ωB97X-D3(BJ) structures, with a shared spin–orbit shift and, unless the value is vertical, zero-point energy. A member may never have been made. Each ion has the lowest form that any start reached. Other isomers weren't searched for, and may lie lower. The check that follows covers only the members that are marked as within it. On 16 measured thresholds of dissociative ionisation (of halomethanes, three hydrides and three carbonyls), ωB97M-V is off by a mean of 0.25 eV (2.1%), which passes the limit of 3% that was set beforehand, as do its trends."], "members": [{"member": "e⁻ + VO → V⁺ + O + 2 e⁻", "note": "ωB97M-V is 0.68 eV from CCSD(T) for this value, so the main value is unsure. CCSD(T) is unsure, since its triples move it by 1.03 eV for this value.", "ωB97M-V": 12.68, "PBE0-D3(BJ)": 12.96, "r²SCAN-D4": 13.5, "B2GP-PLYP-D3(BJ)": 13.12, "CCSD(T)": 13.35}, {"member": "e⁻ + VO(OMe) → V(OMe)⁺ + O + 2 e⁻", "note": "CCSD(T) is unsure, since its triples move it by 0.72 eV for this value.", "ωB97M-V": 12.77, "PBE0-D3(BJ)": 12.67, "r²SCAN-D4": 12.93, "B2GP-PLYP-D3(BJ)": 13.04, "CCSD(T)": 13.08}, {"member": "e⁻ + VO(OMe)2 → V(OMe)2⁺ + O + 2 e⁻", "note": "ωB97M-V is 0.58 eV from CCSD(T) for this value, so the main value is unsure. CCSD(T) is unsure, since its triples move it by 0.98 eV for this value.", "ωB97M-V": 12.82, "PBE0-D3(BJ)": 12.79, "r²SCAN-D4": 13.58, "B2GP-PLYP-D3(BJ)": 13.29, "CCSD(T)": 13.4}, {"member": "e⁻ + VO(OMe)3 → V(OMe)3⁺ + O + 2 e⁻", "ωB97M-V": 12.55, "PBE0-D3(BJ)": 12.48, "r²SCAN-D4": 13.0, "B2GP-PLYP-D3(BJ)": 13.2}], "agreement": {"margin": 0.05, "all methods": {"on_each_member's_sign": {"agree": 4, "disagree": 0}, "on_each_pair's_order": {"agree": 1, "disagree": 4, "too_close_to_tell": 1}}, "PBE0-D3(BJ) against ωB97M-V": {"on_each_member's_sign": {"agree": 4, "disagree": 0}, "on_each_pair's_order": {"agree": 3, "disagree": 2, "too_close_to_tell": 1}, "mean_difference": 0.02, "mean_absolute_difference_as_percent_of_the_mean_size": 0.9, "mean_absolute_difference_in_changes_between_members_as_percent_of_their_mean_size": 131.1}, "r²SCAN-D4 against ωB97M-V": {"on_each_member's_sign": {"agree": 4, "disagree": 0}, "on_each_pair's_order": {"agree": 3, "disagree": 2, "too_close_to_tell": 1}, "mean_difference": 0.547, "mean_absolute_difference_as_percent_of_the_mean_size": 4.3, "mean_absolute_difference_in_changes_between_members_as_percent_of_their_mean_size": 254.4}, "B2GP-PLYP-D3(BJ) against ωB97M-V": {"on_each_member's_sign": {"agree": 4, "disagree": 0}, "on_each_pair's_order": {"agree": 2, "disagree": 3, "too_close_to_tell": 1}, "mean_difference": 0.457, "mean_absolute_difference_as_percent_of_the_mean_size": 3.6, "mean_absolute_difference_in_changes_between_members_as_percent_of_their_mean_size": 130.0}, "CCSD(T) against ωB97M-V": {"on_each_member's_sign": {"agree": 3, "disagree": 0}, "on_each_pair's_order": {"agree": 0, "disagree": 1, "too_close_to_tell": 2}, "mean_difference": 0.52, "mean_absolute_difference_as_percent_of_the_mean_size": 4.1, "mean_absolute_difference_in_changes_between_members_as_percent_of_their_mean_size": 257.1}}}, {"quantity": "the threshold at 0 K of dissociative attachment, with the electron on what remains, in eV", "methods_and_checks": ["A threshold is the least energy that an electron has to bring for the parts at rest, with no barrier or resonance calculated, and a negative one means that the step gives out energy. Single points in PySCF, in a triple-zeta basis with diffuse functions (quadruple zeta for CCSD(T)), on ωB97X-D3(BJ) structures, with a shared spin–orbit shift and, unless the value is vertical, zero-point energy. A member may never have been made. Each ion has the lowest form that any start reached. Other isomers weren't searched for, and may lie lower. Thresholds of attachment aren't checked against measurements."], "members": [{"member": "e⁻ + VO → V⁻ + O", "note": "ωB97M-V is 0.52 eV from CCSD(T) for this value, so the main value is unsure. CCSD(T) is unsure, since its triples move it by 0.76 eV for this value.", "ωB97M-V": 5.6, "PBE0-D3(BJ)": 5.8, "r²SCAN-D4": 6.22, "B2GP-PLYP-D3(BJ)": 6.11, "CCSD(T)": 6.12}, {"member": "e⁻ + VO(OMe) → V(OMe)⁻ + O", "note": "CCSD(T) is unsure, since its triples move it by 0.73 eV for this value.", "ωB97M-V": 5.62, "PBE0-D3(BJ)": 5.64, "r²SCAN-D4": 5.96, "B2GP-PLYP-D3(BJ)": 6.02, "CCSD(T)": 5.89}, {"member": "e⁻ + VO(OMe)2 → V(OMe)2⁻ + O", "note": "ωB97M-V is 0.63 eV from CCSD(T) for this value, so the main value is unsure. CCSD(T) is unsure, since its triples move it by 1.06 eV for this value. Its own record has more doubts.", "ωB97M-V": 5.36, "PBE0-D3(BJ)": 5.52, "r²SCAN-D4": 6.29, "B2GP-PLYP-D3(BJ)": 6.19, "CCSD(T)": 5.99}, {"member": "e⁻ + VO(OMe)3 → V(OMe)3⁻ + O", "ωB97M-V": 5.0, "PBE0-D3(BJ)": 5.14, "r²SCAN-D4": 6.21, "B2GP-PLYP-D3(BJ)": 6.31}], "agreement": {"margin": 0.05, "all methods": {"on_each_member's_sign": {"agree": 4, "disagree": 0}, "on_each_pair's_order": {"agree": 0, "disagree": 5, "too_close_to_tell": 1}}, "PBE0-D3(BJ) against ωB97M-V": {"on_each_member's_sign": {"agree": 4, "disagree": 0}, "on_each_pair's_order": {"agree": 5, "disagree": 0, "too_close_to_tell": 1}, "mean_difference": 0.13, "mean_absolute_difference_as_percent_of_the_mean_size": 2.4, "mean_absolute_difference_in_changes_between_members_as_percent_of_their_mean_size": 26.7}, "r²SCAN-D4 against ωB97M-V": {"on_each_member's_sign": {"agree": 4, "disagree": 0}, "on_each_pair's_order": {"agree": 1, "disagree": 3, "too_close_to_tell": 2}, "mean_difference": 0.775, "mean_absolute_difference_as_percent_of_the_mean_size": 14.4, "mean_absolute_difference_in_changes_between_members_as_percent_of_their_mean_size": 139.0}, "B2GP-PLYP-D3(BJ) against ωB97M-V": {"on_each_member's_sign": {"agree": 4, "disagree": 0}, "on_each_pair's_order": {"agree": 0, "disagree": 5, "too_close_to_tell": 1}, "mean_difference": 0.762, "mean_absolute_difference_as_percent_of_the_mean_size": 14.1, "mean_absolute_difference_in_changes_between_members_as_percent_of_their_mean_size": 145.2}, "CCSD(T) against ωB97M-V": {"on_each_member's_sign": {"agree": 3, "disagree": 0}, "on_each_pair's_order": {"agree": 1, "disagree": 1, "too_close_to_tell": 1}, "mean_difference": 0.473, "mean_absolute_difference_as_percent_of_the_mean_size": 8.6, "mean_absolute_difference_in_changes_between_members_as_percent_of_their_mean_size": 138.5}}}]}